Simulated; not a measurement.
{"formula": "LuIr", "space_group": "Pm-3m", "property": "optical response and colour of a metal", "method": {"name": "r²SCAN", "program": "dft", "known_error": "In our tests on 21 metals, its reflectance near 633 nm missed the measured one by 4 percentage points in the median, but by 19 to 28 in copper, TiN and AuAl₂, and in an earlier test by 38 in VN."}, "notes": ["The spectrum is that of independent particles, without local fields or spin–orbit coupling. The free electrons' damping isn't calculated, but taken as 0.1 eV. The transitions between bands are smeared by 0.1 eV, and their lifetimes, which would smooth peaks and dips, are left out.", "A reflectance is a flat surface's at normal incidence, and the colour is that of its mirror reflection in daylight. They and ε are means over polarisations. The film is free-standing and has that mean ε, and the sunlight is AM1.5G. The sphere is far smaller than the wavelength, and a value for a range is a mean over photon energy. The dip is the lowest clear local minimum from 390 to 750 nm, and its place is only rough.", "The lowest plasmon is taken as the first energy at which ε₁ rises through zero with an ε₂ under 2, or under 5 if that zero is sharp. The strongest peak of energy loss can lie far higher. Over 8 eV ε₁ often grazes zero, so the plasmon can be many eV wide, and another zero could have counted. Its energy hasn't been tested against measurement."], "values": {"unscreened_plasma_energy_of_free_electrons_eV": 4.24, "lowest_plasmon_eV": 12.21, "interband_onset_eV": null, "reflectance_percent": {"450 nm": 24, "550 nm": 63, "633 nm": 71, "650 nm": 72}, "permittivity_at_633_nm": {"ε1": -11, "ε2": 10}, "dip_in_reflectance": {"wavelength_nm": 430, "reflectance_percent": 21}, "interband_ε2": {"0.5 eV": 123, "0.75 eV": 85, "1 eV": 47, "1.25 eV": 31, "1.5 eV": 21, "2 eV": 9.6, "3 eV": 4.9, "5 eV": 15}, "plasmonic_quality_−ε1/ε2_at_633_nm": 1.1, "colour_CIELAB": {"L*": 83, "a*": -5, "b*": 38, "C*": 38}, "sunlight_absorbed_by_an_opaque_piece_percent": 34, "daylight_through_a_10_nm_film_percent": 46, "absorption_of_a_small_sphere_in_water_um2_per_um3": {"400 to 700 nm": 29, "700 to 1350 nm": 3.7}, "mean_interband_ε2_from_800_to_2500_nm": 57}, "structure": {"cell": {"a": 3.335}, "sites": [["Lu", "1a", 0, 0, 0], ["Ir", "1b", 0.5, 0.5, 0.5]], "relaxed_in": "r²SCAN", "starting_structure": "a measured one from the Crystallography Open Database"}, "ground_state": {"method": "r²SCAN", "program": "dft", "energy_above_hull_meV_per_atom": 0, "magnetic_order": "none"}, "notes_on_the_results": {"notes": ["The mean ε₁ first rises through zero at 2.70 eV, but with an ε₂ of 4.2 that is too damped to count as a plasmon. With such a loss a zero counts only if its width is under a fifth of its energy, and this one's width is 0.61 eV. The lowest zero that is sharp, or has little loss, is the plasmon at 12.21 eV.", "Up to 8 eV, the mean ε₂ of the transitions between bands has a local peak of 17 at 5.2 eV. It is already over 1 at 0.3 eV, the lowest energy that is looked at, so no onset is given. A clear window, in which it stays under 1 just above the plasmon, is looked for only where the plasmon lies under 5 eV.", "Between 0.5 and 5 eV, a small sphere of it in water absorbs with its most prominent peak at 2.52 eV, where its cross-section for each volume is 54 μm² per μm³ and ε is −2.5 + 4.8i. The sphere's plasmon needs ε₁ near −3.5 and a small ε₂."]}, "run_times": {"this_property": ["r²SCAN single point with independent-particle optics (2 atoms, 1,458 k-points, 22 empty bands): 3.3 min on 4 vCPUs (AMD EPYC)."]}}